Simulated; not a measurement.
{"formula": "FeVSe2", "space_group": "P-4m2", "property": "lattice thermal conductivity", "of": {"temperature_K": 300}, "method": {"name": "the phonons' Boltzmann equation with three-phonon, four-phonon and isotope scattering but none by electrons or spins, and wave-like tunnelling between branches, on forces from r²SCAN+rVV10", "program": "The DFT code, phono3py 4.13 and FourPhonon 1.3, with our own scripts for the force constants", "known_error": "In our test on six metals, against the lattice's part in published calculations that have the electrons' scattering, three came within 15% and three were about 2 to 4 times too high, and four carbides and nitrides that we checked for their high values were 4 to 9 times too high."}, "notes": ["The crystal is taken as perfectly ordered, and any mixing of its elements on one kind of site, as in a solid solution, would usually lower the conductivity, and greatly if their masses differ widely.", "The conductivity is a mean over directions, for the perfect lattice as it is at 0 K, whether or not that survives to this temperature.", "The force constants were fitted to the forces in 126 randomly displaced supercells, without the long-range forces of Born charges, which need a gap.", "Across weak bonds the value is the least sure: in three layered crystals, other random supercells moved it by 11 to 24%, and the ratio of the best direction to the worst by up to 37%.", "The forces are those of the ferrimagnetic state that was calculated, at 0 K. Heat that the spins carry is left out, and so is their scattering of phonons. That scattering would lower the lattice's part, above all where the spins are disordered.", "The strongest bonds set the cubic forces' share, which says little of a loosely held atom.", "The carriers' medians are weighted by the heat that each mode carries, and that of the free path needn't be the product of the other two. These medians follow whichever modes still carry the heat, so more scattering can raise them.", "The carriers' speed along a direction is only its part that way, and the figures that name no direction are of the mean.", "Branches are counted from the lowest at each wavevector.", "The phonons' mesh has 3,971 wavevectors, and a listed mode's share of the heat is that of all its equivalent wavevectors together. The modes nearest Γ also stand for the longer waves that the mesh misses, so their shares, and those of the lowest frequencies, depend on the mesh.", "Tunnelling between branches is in the conductivity, and is left out of the shares of the heat and of the medians.", "The grains' walls are taken to scatter every phonon. The values by axis within one grain include tunnelling.", "The heat capacity and the diffusivity too are the vibrations' alone.", "The supercells' electrons are smeared by 0.2 eV, which weakens any anomaly that comes from the Fermi surface.", "Wavevectors q are in the reciprocal axes of the conventional cell.", "The remaining notes are on the crystal's structure and ground state.", "Without a U, r²SCAN+rVV10 can turn an insulating sulfide or selenide with moments into a metal, as r²SCAN did GaV₄S₈ in our tests, though most such metals had no gap in HSE06 either.", "r²SCAN+rVV10 can give a metal moments that are too large, or that the real one lacks, and can choose the wrong order.", "r²SCAN puts the magnetic metals Cr, Fe and Co too low in energy beside many of their compounds, so this crystal's energy above the hull may be too high."], "caution": "Some of these results are doubtful; see the notes after them.", "structure": {"cell": {"a": 3.73, "c": 5.943}, "sites": [["Fe", "1a", 0, 0, 0], ["V", "1b", 0.5, 0.5, 0], ["Se", "2g", 0, 0.5, 0.2695]], "relaxed_in": "r²SCAN+rVV10", "starting_structure": "a calculated one from the Alexandria database"}, "values": {"conductivity_W_per_m_K": 9.7, "conductivity_by_axis_W_per_m_K": {"a": 14, "b": 14, "c": 1.9}, "isotopically_pure_conductivity_W_per_m_K": 9.9, "conductivity_in_100_nm_grains_W_per_m_K": 5.9, "conductivity_by_axis_within_one_100_nm_grain_W_per_m_K": {"a": 8.5, "b": 8.5, "c": 0.86}, "frequency_below_which_heat_is_carried_in_100_nm_grains_cm-1": {"50%": 62, "90%": 152}, "percent_of_heat_by_the_lowest_three_branches_in_100_nm_grains": 83, "lattice_thermal_diffusivity_mm2_per_s": 5.2, "isochoric_heat_capacity_MJ_per_m3_K": 1.86, "heat_carriers": {"median_free_path_nm": 49, "median_speed_km_per_s": 2.1, "median_lifetime_ps": 19, "percent_of_heat_capacity_that_carries_half_the_heat": 2.7}, "heat_carriers_along_the_best_direction": {"median_speed_km_per_s": 1.9, "median_lifetime_ps": 18, "percent_of_heat_capacity_that_carries_half_the_heat": 2.0}, "heat_carriers_along_the_worst_direction": {"median_speed_km_per_s": 1.1, "median_lifetime_ps": 60, "percent_of_heat_capacity_that_carries_half_the_heat": 0.24}, "frequency_below_which_heat_is_carried_cm-1": {"50%": 48, "90%": 117}, "percent_of_heat_by_frequency_cm-1": {"0 to 20": 12, "20 to 40": 27, "40 to 60": 24, "60 to 80": 14, "80 to 100": 9, "100 to 120": 4, "120 to 140": 2, "140 to 160": 1, "160 to 180": 1, "over 180": 5}, "percent_of_heat_by_branch": {"1": 22, "2": 32, "3": 34, "4": 2, "5": 2, "6": 1, "7 to 12": 5}, "modes_that_carry_the_most_heat": [{"branch": 3, "at": "q = (1/19, 0, 0)", "equivalent_wavevectors": 4, "frequency_cm-1": 17, "speed_km_per_s": 3.6, "lifetime_ps": 180, "percent_of_heat": 2.3}, {"branch": 3, "at": "q = (1/19, 0, 1/11)", "equivalent_wavevectors": 8, "frequency_cm-1": 20, "speed_km_per_s": 3.1, "lifetime_ps": 120, "percent_of_heat": 2.1}, {"branch": 3, "at": "q = (1/19, 1/19, 1/11)", "equivalent_wavevectors": 8, "frequency_cm-1": 30, "speed_km_per_s": 4.0, "lifetime_ps": 76, "percent_of_heat": 1.9}, {"branch": 2, "at": "q = (1/19, 0, 1/11)", "equivalent_wavevectors": 8, "frequency_cm-1": 16, "speed_km_per_s": 2.7, "lifetime_ps": 130, "percent_of_heat": 1.8}, {"branch": 2, "at": "q = (1/19, 0, 0)", "equivalent_wavevectors": 4, "frequency_cm-1": 14, "speed_km_per_s": 3.0, "lifetime_ps": 170, "percent_of_heat": 1.6}, {"branch": 3, "at": "q = (2/19, 1/19, 1/11)", "equivalent_wavevectors": 16, "frequency_cm-1": 44, "speed_km_per_s": 4.0, "lifetime_ps": 37, "percent_of_heat": 1.5}, {"branch": 2, "at": "q = (2/19, 1/19, 1/11)", "equivalent_wavevectors": 16, "frequency_cm-1": 25, "speed_km_per_s": 2.6, "lifetime_ps": 83, "percent_of_heat": 1.5}, {"branch": 3, "at": "q = (1/19, 1/19, 0)", "equivalent_wavevectors": 4, "frequency_cm-1": 29, "speed_km_per_s": 4.2, "lifetime_ps": 84, "percent_of_heat": 1.3}], "heat_capacity_weighted_anharmonic_linewidth_percent_of_frequency": 1.2, "cubic_forces_at_classical_thermal_displacements_percent_of_harmonic": 18, "four_phonon_percent_of_heat_carrying_phonons_scattering": 6, "tunnelling_percent_of_conductivity": 1}, "ground_state": {"method": "r²SCAN+rVV10", "program": "dft", "energy_above_hull_meV_per_atom": 126, "magnetic_order": "ferrimagnetic", "kind_of_order_is_decided_in_this_method": false}, "notes_on_the_results": {"notes": ["Its phonons live so long that scattering by electrons, which is left out, may well dominate. So the conductivity may be several times too high, and fall too fast with temperature.", "In r²SCAN+rVV10 the crystal has no gap, or one of under 0.1 eV. Heat that electrons carry, which is most of a good metal's, is left out, and so is their scattering of phonons. In our test, InAs, InSb and black phosphorus, whose calculated gaps are under 0.1 eV, came within 13% of their measured conductivities. Cu, TiC and θ-TaN came within 15% of the lattice's part in published calculations that have that scattering, but W was 4 times as high. Al was about 2 to 3.5 times as high as published even without it. TiN, HfN, TaC and NbC, which were checked for their high values, were 4 to 9 times as high as published lattice parts.", "The conductivity would be 7% higher without four-phonon scattering, and 7% lower in the relaxation-time approximation.", "Our own correction for the longest sound waves, which phono3py's mesh samples poorly, gives 6% of the conductivity.", "By the fitted force constants, the lowest optical mode at Γ is 108 cm⁻¹, moving the atoms mostly perpendicular to c, with 84% of its kinetic energy on Se; and the lowest mode of the waves that double the cell, at Z, is 29 cm⁻¹, moving the atoms mostly perpendicular to c, with 59% of its kinetic energy on Se, 22% on Fe and 19% on V. Under 40 cm⁻¹ the fit can be off by tens of cm⁻¹, and can hide a weak instability. A mode can be low because its atoms are heavy, so these shares needn't show which atom is held most loosely.", "A separate calculation of its harmonic spectrum, by frozen waves, found no imaginary mode at its own wavevectors.", "The remaining notes are on the crystal's structure and ground state.", "The magnetic order is undecided, since the lowest states are too close to rank with confidence."]}, "run_times": {"this_property": ["Drawing of randomly displaced supercells: 1 s on 4 vCPUs (AMD EPYC).", "r²SCAN+rVV10 single point, 132 runs (spin-polarised): from 17 s (16 atoms, 48 k-points) to 1.8 min (32 atoms, 80 k-points) on 16 vCPUs, summing to 88 min.", "phono3py and FourPhonon, phonon Boltzmann transport with three-phonon scattering and randomly sampled four-phonon processes, after a fit of force constants to given forces (4 atoms, 3,971 three-phonon q-points): 3.5 min on 16 vCPUs (AMD EPYC).", "Together these used 25 vCPU-hours."]}}